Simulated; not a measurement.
{"formula": "BaSiS3", "space_group": "C2/c", "property": "relaxed structure and formation energy", "method": {"name": "r²SCAN+rVV10", "program": "dft", "known_error": "On compounds with a large volume per atom in our tests, it missed measured formation enthalpies by 0.06 eV per atom and volumes by 1.7% on average. Its competing phases and elements may have used any of our builds. Put on one zero, their energies agreed within 0.13 meV per atom in nine of ten, but about one magnetic run in fifty ended in another state."}, "notes": ["A learned potential took the relaxation's first steps, and DFT finished it. No distortion of lower symmetry was looked for, except any that an order of spins or orbitals brings, so the crystal may be unstable against one.", "The hull is built from a list of measured and predicted phases of these elements, in the same method. Most of those were relaxed by a learned potential and then loosely by DFT, which in a few left the potential's cell as it was.", "A label such as Ba1 counts that element's sites, in the structure's order.", "The formation energy is relative to bcc Ba, diamond Si and orthorhombic S₈.", "Our list of phases has no other structure of this formula, so none was compared.", "The gap in r²SCAN+rVV10 is typically 20 to 30% too narrow, by our tests."], "values": {"formation_energy_eV_per_atom": -1.524, "energy_above_hull_meV_per_atom": 60, "cohesive_energy_eV_per_atom": 4.78, "band_gap_eV": 3.14, "gap_is_direct": false, "least_direct_gap_eV": 3.24, "density_g_per_cm3": 2.98, "volume_Å3_per_atom": 29.17, "magnetic_order": "none", "dimensions_of_bonding": 3, "is_polar": false, "nearest_neighbours_Å": {"Si–S": 2.07, "Ba–S": 3.11}, "neighbours": {"Ba1 and Ba2": "8 S at 3.11 to 3.36 Å", "Si1 and Si2": "4 S at 2.07 to 2.18 Å [SiS₄ tetrahedron, angles 104 to 126°]", "S1 and S3": "2 Si at 2.17 to 2.18 Å (124° apart) and 2 Ba at 3.22 to 3.23 Å", "S2, S4 and S5": "1 Si at 2.07 to 2.08 Å and 3 Ba at 3.11 to 3.36 Å"}, "shortest_distances_of_other_pairs_Å": {"Si–Si": 3.84}, "lowest_mixture_of_other_formulas": [{"formula": "BaSi2S5", "space_group": "Fd-3m", "share_of_atoms": 0.533, "formation_energy_eV_per_atom": -1.289, "structure_is_by_analogy": true}, {"formula": "Ba2SiS4", "space_group": "P2_1/m", "share_of_atoms": 0.467, "formation_energy_eV_per_atom": -1.919, "structure_is_by_analogy": true}], "energy_above_that_mixture_meV_per_atom": 60}, "structure": {"cell": {"a": 15.601, "b": 8.994, "c": 13.532, "beta": 112.8}, "sites": [["Ba", "4c", 0.25, 0.25, 0], ["Ba", "8f", 0.0798, 0.2405, 0.5003], ["Si", "4e", 0, 0.6681, 0.25], ["Si", "8f", 0.1236, 0.039, 0.2515], ["S", "4e", 0, 0.1526, 0.25], ["S", "8f", 0.0492, 0.4372, 0.8977], ["S", "8f", 0.1185, 0.2025, 0.7504], ["S", "8f", 0.1281, 0.0932, 0.1041], ["S", "8f", 0.226, 0.0935, 0.3983]], "relaxed_in": "r²SCAN+rVV10", "before_relaxation": {"source": "a calculated one from the Alexandria database", "space_group": "C2/c", "cell": {"a": 15.878, "b": 9.157, "c": 13.648, "beta": 113.03}, "sites": [["Ba", "4c", 0.25, 0.25, 0], ["Ba", "8f", 0.0802, 0.2415, 0.5003], ["Si", "4e", 0, 0.6705, 0.25], ["Si", "8f", 0.1228, 0.0382, 0.2516], ["S", "4e", 0, 0.1502, 0.25], ["S", "8f", 0.0492, 0.4334, 0.8979], ["S", "8f", 0.1172, 0.2012, 0.7502], ["S", "8f", 0.1265, 0.0915, 0.1043], ["S", "8f", 0.2242, 0.0912, 0.399]]}}, "notes_on_the_results": {"notes": ["Through its 8 S, each Ba shares edges with 6 Ba and 4 Si, and corners with 2 Ba and 2 Si. Through its 4 S, each Si shares edges with 4 Ba, and corners with 2 Ba and 2 Si (Si–S–Si 124°).", "No moments survive from a start with parallel spins.", "The band gap is indirect, from a point near k = (0.17, 0, 0.22) to the zone-boundary point k = (1, 0, 0). The least direct gap lies at the zone-boundary point k = (1, 0, 0). Here k is in the reciprocal axes of the conventional cell."]}, "run_times": {"relaxation_and_ground_state": ["The learned potential PET-MAD, first guess at the structure, which DFT may not use (30 atoms): 23 s on 4 vCPUs (AMD EPYC).", "r²SCAN+rVV10 single point, 2 runs (30 atoms): 16 s (15 k-points, spin-polarised) and 16 s (60 k-points) on 16 vCPUs (AMD EPYC).", "r²SCAN+rVV10 relaxation (30 atoms, 15 k-points, 5 steps): 18 s on 16 vCPUs (AMD EPYC).", "r²SCAN+rVV10 single point with band energies, 3 runs (30 atoms, 15 k-points): from 16 s (bands at 24 k-points) to 23 s (bands at 51 k-points) on 16 vCPUs (AMD EPYC), summing to 55 s.", "Together these used 30 vCPU-minutes."]}}